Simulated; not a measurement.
{"formula": "KAm2F8", "space_group": "C2/m", "property": "magnetic ordering temperature, exchange couplings and magnons", "method": {"name": "r²SCAN linear response, with a classical Monte Carlo", "program": "The DFT code and UppASD 6.0.2", "known_error": "Our tests had too few crystals with such spins to give its error, but a weak ferromagnet's temperature can be over ten times too high."}, "notes": ["These values belong to the calculated collinear order, which may well not be the real one, and another order would have others.", "The spins are turned slightly, with all the electrons free to relax, and the energy is mapped on E = −Σ J e·e over pairs of unit vectors, so a positive J favours parallel spins.", "The response is on a k-mesh of 640 points, with 122 empty bands and a smearing of 0.1 eV.", "The Curie–Weiss temperature is much rougher than an ordering temperature, and can have the wrong sign where couplings compete.", "The remaining notes are on the crystal's structure and ground state.", "Nearly all the compounds of Am from which the hull is built are copies of like elements' compounds, so a missing competing phase is likelier than usual.", "A partly filled 5f shell has several states in r²SCAN, and a calculation can end in one that is up to 0.1 eV per atom above the lowest, with another gap and another ranking of the magnetic orders. In our tests against measurement, r²SCAN bound trivalent americium too weakly, by about 0.8 eV for each Am atom, and tetravalent by 0.4. So it can make americium divalent where it really isn't.", "r²SCAN can give a metal moments that are too large, or that the real one lacks, and can choose the wrong order."], "caution": "Some of these results are doubtful; see the notes after them.", "values": {"curie_temperature_K": null}, "structure": {"cell": {"a": 7.021, "b": 10.853, "c": 4.399, "beta": 98.51}, "sites": [["K", "2a", 0, 0, 0], ["Am", "4h", 0, 0.3254, 0.5], ["F", "4g", 0, 0.2651, 0], ["F", "4i", 0.3906, 0, 0.2338], ["F", "8j", 0.1918, 0.1456, 0.5794]], "relaxed_in": "r²SCAN", "starting_structure": "a guess, made by putting other elements into another crystal's structure, with its cell estimated from like compounds, by learned potentials and a fit to DFT's volumes"}, "ground_state": {"method": "r²SCAN", "program": "dft", "energy_above_hull_meV_per_atom": 0, "magnetic_order": "ferromagnetic", "kind_of_order_is_decided_in_this_method": false}, "notes_on_the_results": {"notes": ["Because of the f moments of Am, none of the figures below is given as a value.", "An oxide or a halide without a gap is often a false metal, whose couplings can be far from the real crystal's.", "In this calculation it is a metal. Its spins are Am 5.50 μB, with what they induce around them. Spin–orbit coupling is left out, and the functional describes the f moments of Am badly, so what follows may be far from the truth.", "The chief couplings in meV, each with the first atom's number of such neighbours: Am–Am +2.80 (1 at 3.79 Å), +1.70 (2 at 3.87 Å), +1.75 (2 at 4.40 Å), +0.10 (2 at 7.02 Å).", "All of one atom's couplings add up to: Am +10.1 meV. The model fades them out between 7 and 14 Å, and each sum is of the faded ones, though the chief couplings are given whole.", "In the model this order is stable against every small turn, so no spiral, canting or other order lies lower.", "In a classical Monte Carlo (UppASD) it orders at 27 K, against 39 K in mean field. The Curie–Weiss temperature is +39 K.", "Magnons, by UppASD's linear spin-wave theory without anisotropy: their band is 7.1 meV wide, and the stiffness D of ħω = Dq² is 10 meV Å², the geometric mean of three principal values that run from 8.9 to 14. That is an exchange stiffness A of 0.28 pJ/m. The higher magnons would be broadened by the electrons' spin flips.", "The remaining notes are on the crystal's structure and ground state.", "The ground state's moments on americium are the spins alone, without the orbital moments that spin–orbit coupling brings. The real moments on americium, and their order, may be quite different, or they may vanish.", "The magnetic order is undecided, since the lowest states are too close to rank with confidence.", "The ground state's Fermi level lies about 0.1 eV below a gap of about 0.6 eV, with 1 hole between them for every 11 atoms. r²SCAN puts the filled 5f levels of americium too high and the empty ones too low, which can close a gap, and then makes its magnetic order unreliable. Such salts are usually insulators, so the real crystal may well have a gap."]}, "run_times": {"this_property": ["r²SCAN single point (11 atoms, 96 k-points, spin-polarised, light settings): 74 s on 4 vCPUs (Intel Xeon).", "r²SCAN single point with exchange couplings (11 atoms, 640 k-points, spin-polarised): 38 min on 16 vCPUs (Intel Xeon).", "UppASD, classical Heisenberg Monte Carlo temperature scan with the model's ground state and spin waves (2 spins and 144 couplings per cell, supercells of some thousands of spins): 33 s on 16 vCPUs (AMD EPYC).", "Together these used 10 vCPU-hours."]}}